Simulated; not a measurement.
{"material": "amorphous SiO₂/largely crystalline HfO₂ with an oxide layer of 75% Ga and 25% Ba", "family": "dipole layers between amorphous silica and largely crystalline hafnia", "design": {"dopant": "Ga", "codopant": "Ba", "share": 25}, "added_cations_1e14_per_cm2": {"Ba": 1.81, "Ga": 5.44}, "method": "Learned potentials made this structure. NEP89 quenched the two films, and PET-MAD relaxed them, and then, with every mass set to 25 u, melted the middle of the stack at 5000 K, held it at 3200 K for 4.5 ps, cooled it to 1400 K in 9 ps and then to 100 K, and relaxed it. r²SCAN at 500 eV (PAW, Γ point, dipole correction) then relaxed it for up to 12 steps, towards 0.12 eV/Å. Atoms tagged 0 stayed where the potentials put them, and those tagged 2 moved as one body. The undoped stacks' and crystalline oxides' values were calculated beforehand in the DFT code, with the same PAW files. A threshold shift is the vacuum step of a blank, which is the same stack with a layer of HfO₂, less this stack's.", "check_against_measurements": "This method missed its check: for six elements, differences between mean shifts were 0.32 V off, where 0.25 was allowed and predicting no change gives 0.44. That supports a large change's direction, and not its size. The other quantities are unchecked. No measured shift was compared for Ba. No measured shift was compared for Ga.", "limits": "There is no silicon channel, gate metal or fixed charge, and the layer was put at the interface by hand. The potentials have no explicit long-range electrostatics. PET-MAD's energies favour large dipoles more than r²SCAN's do, so it probably exaggerates differences between layers. The slab's free faces can set its gap. The melt's height is fixed by an assumed volume for each oxide, which the added thickness mostly repeats.", "note": "This is one small glass. Its step scatters from glass to glass by 0.6 to 1.2 V, depending on the layer, so only the mean of many is a prediction. A state's shares are as the DFT code divides it among the atoms, and another division would give other shares.", "zero_of_the_shifts": "The blank only adds HfO₂ to HfO₂, which should shift nothing, yet its vacuum step lies 0.26 ± 0.05 V from that of the stack with no layer, for an unknown cause. So the zero of these shifts is unsure by about that much, and those from the blank were mostly more negative than the measured ones.", "threshold_shift_of_all_cells_V": {"mean": -0.39, "standard_error": 0.079, "cells": 128, "mean_from_the_stack_with_no_layer": -0.126}, "r2SCAN": {"vacuum_step_hafnia_less_silica_eV": -0.888, "slab_gap_eV": 4.056, "highest_filled_state_shares": {"O": 0.91, "Si": 0.03, "Hf": 0.0, "Ga": 0.01, "Ba": 0.05}, "lowest_empty_state_shares": {"O": 0.56, "Si": 0.01, "Hf": 0.17, "Ga": 0.23, "Ba": 0.02}, "threshold_shift_V": -0.605, "largest_force_left_eV_per_angstrom": 0.085, "dopants": {"Ba": {"effective_coordination_number": 4.0, "oxygen_bond_angstrom": 2.643, "share_of_its_oxygens_on_Si": 0.33, "share_of_its_oxygens_on_Hf": 0.56}, "Ga": {"effective_coordination_number": 4.19, "oxygen_bond_angstrom": 1.88, "share_of_its_oxygens_on_Si": 0.04, "share_of_its_oxygens_on_Hf": 0.96}}, "Si_O_Si_bridges": 45, "oxygens_on_one_Si": 6, "O_O_bonds": 0}, "HSE06_on_that_structure": {"vacuum_step_hafnia_less_silica_eV": -0.962, "slab_gap_eV": 5.157}, "structure_from_the_learned_potentials": {"cell_angstrom": [10.5, 10.5, 29.0], "elements": "O Si Si O O Si Si O O Si O O Si O O O O O Si O O O O O O O O O Si O O Si O O O Si Si O O O Si O O O Si O O Si O O Si Si Si O Si O O O O Si O O Si Si Si O Si Si O O O O Hf Hf O Hf Hf O O O Hf Hf O O O O O O O O O O Hf O O O Hf Hf Hf O O O O O O Hf O Hf O O O O O O O O O Hf Hf Hf O O O Hf O O O Hf O O Hf Hf Hf O O Hf O O Hf O O Hf O Hf Ga O Ga O Ga O Ba O Ga Ga Ba O O O O Ga O O O", "tags": "1000101111101001001100001010101011101111000010000101110001101010001001101211121122121222121222211212211122211212112222212111111212112122221111221111111111111111111", "positions_angstrom": [[10.196, 10.465, 10.168], [2.773, 7.508, 6.17], [5.548, 6.995, 6.974], [3.584, 1.217, 7.915], [2.542, 2.106, 10.155], [3.217, 6.475, 8.68], [10.402, 4.967, 10.664], [3.151, 3.225, 12.516], [3.826, 10.31, 10.237], [4.313, 9.889, 11.741], [8.3, 2.503, 9.305], [2.497, 7.604, 7.769], [3.08, 10.118, 14.445], [8.548, 8.969, 6.012], [0.393, 4.509, 6.748], [10.344, 8.839, 12.279], [6.854, 7.806, 7.486], [10.115, 5.268, 9.111], [3.763, 1.257, 9.51], [4.504, 8.281, 11.823], [9.142, 8.653, 8.582], [6.147, 5.694, 6.212], [2.276, 0.732, 5.782], [8.913, 0.657, 7.549], [1.342, 4.309, 10.9], [10.33, 0.14, 5.404], [10.424, 1.079, 12.655], [8.212, 4.478, 7.456], [9.914, 10.362, 11.818], [4.796, 1.503, 5.632], [9.176, 4.08, 11.288], [2.027, 4.667, 6.702], [3.113, 6.69, 10.259], [8.291, 10.128, 12.151], [5.156, 2.057, 9.859], [0.05, 9.358, 9.002], [5.345, 3.666, 9.641], [3.287, 10.445, 12.865], [5.742, 0.077, 12.023], [2.015, 7.581, 12.306], [6.69, 4.342, 6.913], [7.545, 0.778, 5.288], [4.416, 7.71, 6.017], [2.776, 3.269, 6.292], [7.156, 0.48, 11.413], [5.593, 3.934, 8.055], [2.401, 5.958, 5.734], [9.656, 5.201, 7.564], [9.346, 6.672, 6.953], [7.513, 2.051, 11.768], [8.824, 0.057, 6.017], [2.735, 3.481, 10.998], [0.678, 7.763, 11.438], [0.856, 8.229, 9.893], [1.202, 10.078, 6.11], [2.55, 5.073, 8.19], [4.798, 6.534, 8.334], [10.313, 6.362, 11.512], [3.991, 4.273, 10.26], [6.364, 1.635, 6.045], [6.649, 4.18, 10.48], [6.475, 1.238, 7.628], [7.935, 3.213, 10.719], [3.366, 1.736, 6.399], [7.773, 1.135, 8.611], [0.888, 9.844, 7.7], [3.459, 7.025, 11.816], [8.456, 7.984, 7.278], [6.737, 3.186, 5.8], [5.998, 3.105, 17.308], [7.295, 0.179, 9.821], [1.851, 8.677, 5.516], [3.771, 4.231, 14.103], [4.614, 2.169, 23.286], [5.128, 0.101, 18.026], [7.958, 3.383, 19.448], [1.227, 8.596, 19.664], [2.863, 1.021, 23.71], [8.614, 4.194, 17.768], [7.909, 9.594, 18.082], [2.861, 10.087, 22.182], [6.367, 10.085, 22.181], [4.272, 9.126, 14.896], [4.614, 3.422, 21.704], [2.943, 4.219, 20.052], [6.366, 8.712, 23.651], [9.864, 8.712, 23.662], [8.125, 8.674, 21.699], [0.475, 1.614, 16.544], [2.862, 6.274, 23.711], [6.439, 9.888, 20.135], [4.614, 0.698, 21.895], [9.862, 4.832, 22.187], [8.114, 5.95, 21.891], [6.365, 1.02, 23.709], [5.095, 7.816, 17.778], [8.121, 8.297, 19.605], [4.614, 7.42, 23.283], [1.098, 3.626, 19.597], [1.106, 8.674, 21.699], [8.116, 3.424, 21.702], [9.908, 9.841, 19.965], [4.479, 5.285, 18.148], [8.431, 1.563, 18.611], [1.113, 0.701, 21.894], [2.861, 4.833, 22.189], [4.613, 5.947, 21.896], [10.127, 0.541, 18.081], [5.129, 2.915, 14.842], [6.366, 3.462, 23.657], [6.191, 2.188, 19.706], [8.116, 0.701, 21.891], [5.132, 5.568, 15.302], [9.549, 9.688, 16.051], [1.113, 3.423, 21.707], [2.86, 8.713, 23.651], [6.364, 6.272, 23.71], [8.116, 2.168, 23.284], [6.364, 4.834, 22.186], [4.651, 3.44, 19.127], [4.615, 8.672, 21.699], [7.844, 4.347, 14.853], [10.063, 7.332, 19.306], [4.832, 7.512, 15.856], [1.052, 9.447, 17.827], [2.818, 7.395, 19.313], [9.787, 4.471, 20.034], [8.116, 7.42, 23.282], [6.819, 8.014, 15.502], [9.86, 3.46, 23.66], [5.115, 1.426, 16.42], [9.672, 5.842, 17.908], [1.11, 7.421, 23.283], [1.646, 9.451, 14.698], [9.861, 6.268, 23.711], [9.864, 10.082, 22.184], [9.864, 1.017, 23.712], [1.112, 5.948, 21.895], [4.651, 8.917, 19.478], [1.192, 5.099, 18.115], [6.839, 0.591, 15.846], [0.759, 8.466, 16.119], [2.864, 3.463, 23.662], [1.113, 2.167, 23.289], [7.684, 9.463, 16.214], [3.272, 0.937, 15.45], [2.146, 2.296, 16.347], [6.185, 7.512, 20.043], [6.022, 6.246, 18.744], [2.332, 3.791, 15.318], [8.301, 6.537, 13.92], [2.884, 9.833, 20.069], [6.788, 0.629, 18.823], [2.784, 6.137, 17.946], [9.102, 1.952, 14.567], [0.692, 1.805, 19.161], [2.657, 7.229, 16.421], [7.812, 6.706, 18.268], [3.913, 5.885, 12.834], [6.325, 4.122, 15.747], [10.092, 6.812, 16.187], [3.453, 2.466, 17.73], [6.376, 4.688, 19.847]]}, "structure_after_r2SCAN": {"cell_angstrom": [10.5, 10.5, 29.0], "elements": "O Si Si O O Si Si O O Si O O Si O O O O O Si O O O O O O O O O Si O O Si O O O Si Si O O O Si O O O Si O O Si O O Si Si Si O Si O O O O Si O O Si Si Si O Si Si O O O O Hf Hf O Hf Hf O O O Hf Hf O O O O O O O O O O Hf O O O Hf Hf Hf O O O O O O Hf O Hf O O O O O O O O O Hf Hf Hf O O O Hf O O O Hf O O Hf Hf Hf O O Hf O O Hf O O Hf O Hf Ga O Ga O Ga O Ba O Ga Ga Ba O O O O Ga O O O", "tags": "1000101111101001001100001010101011101111000010000101110001101010001001101211121122121222121222211212211122211212112222212111111212112122221111221111111111111111111", "positions_angstrom": [[10.217, 10.481, 10.136], [2.773, 7.508, 6.17], [5.548, 6.995, 6.974], [3.584, 1.217, 7.915], [2.571, 2.089, 10.158], [3.217, 6.475, 8.68], [10.417, 4.967, 10.654], [3.154, 3.269, 12.503], [3.935, 10.296, 10.126], [4.386, 9.927, 11.645], [8.293, 2.514, 9.29], [2.497, 7.604, 7.769], [3.194, 10.299, 14.26], [8.548, 8.969, 6.012], [0.393, 4.509, 6.748], [10.38, 8.858, 12.246], [6.854, 7.806, 7.486], [10.115, 5.268, 9.111], [3.799, 1.271, 9.495], [4.521, 8.322, 11.751], [9.142, 8.653, 8.582], [6.147, 5.694, 6.212], [2.276, 0.732, 5.782], [8.913, 0.657, 7.549], [1.346, 4.297, 10.871], [10.33, 0.14, 5.404], [10.568, 1.131, 12.551], [8.212, 4.478, 7.456], [9.997, 10.403, 11.79], [4.796, 1.503, 5.632], [9.189, 4.088, 11.27], [2.027, 4.667, 6.702], [3.088, 6.704, 10.244], [8.385, 10.201, 12.161], [5.18, 2.079, 9.86], [0.05, 9.358, 9.002], [5.346, 3.686, 9.64], [3.34, 10.588, 12.67], [5.822, 0.053, 12.005], [2.038, 7.593, 12.299], [6.69, 4.342, 6.913], [7.545, 0.778, 5.288], [4.416, 7.71, 6.017], [2.776, 3.269, 6.292], [7.223, 0.502, 11.417], [5.593, 3.934, 8.055], [2.401, 5.958, 5.734], [9.656, 5.201, 7.564], [9.346, 6.672, 6.953], [7.524, 2.083, 11.751], [8.824, 0.057, 6.017], [2.74, 3.476, 10.986], [0.713, 7.775, 11.414], [0.875, 8.232, 9.87], [1.202, 10.078, 6.11], [2.55, 5.073, 8.19], [4.798, 6.534, 8.334], [10.354, 6.371, 11.488], [3.983, 4.285, 10.235], [6.364, 1.635, 6.045], [6.655, 4.209, 10.459], [6.475, 1.238, 7.628], [7.938, 3.239, 10.699], [3.366, 1.736, 6.399], [7.773, 1.135, 8.611], [0.888, 9.844, 7.7], [3.483, 7.078, 11.769], [8.456, 7.984, 7.278], [6.737, 3.186, 5.8], [6.175, 3.212, 17.046], [7.332, 0.179, 9.826], [1.851, 8.677, 5.516], [3.91, 4.33, 13.997], [4.844, 2.31, 22.973], [5.332, 0.229, 17.739], [8.177, 3.5, 19.158], [1.451, 8.705, 19.36], [3.093, 1.162, 23.398], [8.819, 4.304, 17.473], [8.123, 9.723, 17.776], [3.09, 10.227, 21.87], [6.596, 10.226, 21.868], [4.412, 9.335, 14.699], [4.843, 3.563, 21.392], [3.157, 4.376, 19.766], [6.596, 8.853, 23.338], [10.094, 8.852, 23.35], [8.354, 8.815, 21.387], [0.649, 1.733, 16.31], [3.091, 6.414, 23.399], [6.666, 10.015, 19.826], [4.844, 0.838, 21.583], [10.091, 4.972, 21.874], [8.343, 6.091, 21.579], [6.594, 1.161, 23.396], [5.285, 7.944, 17.478], [8.328, 8.424, 19.3], [4.843, 7.56, 22.97], [1.325, 3.75, 19.306], [1.335, 8.814, 21.387], [8.346, 3.565, 21.39], [10.126, 9.978, 19.672], [4.69, 5.4, 17.887], [8.622, 1.692, 18.288], [1.342, 0.842, 21.581], [3.09, 4.974, 21.877], [4.842, 6.088, 21.584], [10.321, 0.66, 17.836], [5.312, 3.03, 14.594], [6.595, 3.602, 23.345], [6.415, 2.308, 19.443], [8.345, 0.841, 21.578], [5.313, 5.692, 15.103], [9.704, 9.753, 15.704], [1.342, 3.563, 21.394], [3.089, 8.854, 23.338], [6.593, 6.413, 23.397], [8.345, 2.308, 22.972], [6.593, 4.975, 21.874], [4.866, 3.565, 18.888], [4.844, 8.813, 21.387], [8.012, 4.462, 14.587], [10.268, 7.461, 19.017], [4.982, 7.658, 15.573], [1.219, 9.558, 17.533], [3.014, 7.501, 19.002], [10.015, 4.61, 19.714], [8.345, 7.56, 22.97], [6.95, 8.174, 15.218], [10.089, 3.6, 23.348], [5.295, 1.547, 16.144], [9.885, 5.94, 17.647], [1.34, 7.561, 22.971], [1.772, 9.621, 14.483], [10.09, 6.409, 23.399], [10.093, 10.222, 21.872], [10.093, 1.157, 23.399], [1.341, 6.089, 21.583], [4.868, 9.049, 19.176], [1.401, 5.213, 17.824], [7.024, 0.737, 15.566], [0.904, 8.571, 15.845], [3.093, 3.603, 23.349], [1.342, 2.308, 22.976], [7.85, 9.604, 15.913], [3.41, 1.125, 15.225], [2.311, 2.435, 16.189], [6.401, 7.636, 19.734], [6.236, 6.37, 18.431], [2.503, 3.996, 15.261], [8.53, 6.702, 13.806], [3.1, 9.955, 19.754], [6.987, 0.768, 18.523], [2.996, 6.23, 17.638], [9.266, 2.11, 14.432], [0.876, 1.933, 18.904], [2.841, 7.349, 16.134], [8.02, 6.828, 17.963], [4.006, 5.949, 12.742], [6.51, 4.25, 15.503], [10.287, 6.882, 15.912], [3.633, 2.574, 17.543], [6.612, 4.817, 19.545]]}, "run_times": ["melt and quench of 2 cells with the learned potential PET-MAD, 64 runs (163 atoms): 2,168 to 7,586 s each on 4 vCPUs (AMD EPYC, Intel Xeon).", "r²SCAN relaxation, 128 runs (163 atoms): 116 to 710 s each on 16 vCPUs (AMD EPYC, Intel Xeon).", "HSE06 single point, 4 runs (163 atoms): 454 to 679 s each on 16 vCPUs (AMD EPYC)."]}